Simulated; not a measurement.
{"formula": "MgZnS2", "space_group": "Pmn2_1", "property": "Seebeck coefficient against doping and temperature", "of": {"carriers": "holes"}, "method": {"name": "Boltzmann equation at a constant relaxation time, on r²SCAN's bands with spin–orbit coupling", "program": "The DFT code and BoltzTraP2 26.3.1", "known_error": "In our only tests with gaps over 1 eV in r²SCAN, on three oxides and TiCoSb, whose gaps reach 2.2 eV, it fell short of all 14 measured coefficients, typically by a third."}, "notes": ["BoltzTraP2 interpolated the bands from 128 k-points that symmetry leaves distinct, and misses further points near the edges by about 1 meV.", "Each mass is that of one parabolic band with as many holes and the same conductivity or Seebeck coefficient.", "The values without an axis are for grains of all orientations side by side.", "While one sign of carrier conducts, the coefficient depends on how the relaxation time changes with energy, and not on its length. The second set of values has scattering in proportion to the density of states, which in doped crystals missed measurements by more, nearly always falling short, and sometimes had the wrong sign.", "Doping only moves the Fermi level in the static crystal's bands, which is crude at 10²¹ per cm³. Phonon drag and polarons are left out, and whether the crystal can be so doped or so heated isn't calculated.", "The remaining notes are on the crystal's structure and ground state.", "The gap in r²SCAN is typically 20 to 30% too narrow, by our tests."], "caution": "Some of these results are doubtful; see the notes after them.", "structure": {"cell": {"a": 3.906, "b": 6.812, "c": 6.344}, "sites": [["Mg", "2a", 0, 0.0871, 0], ["Zn", "2a", 0, 0.4197, 0.4992], ["S", "2a", 0, 0.0943, 0.6158], ["S", "2a", 0, 0.427, 0.1282]], "relaxed_in": "r²SCAN", "starting_structure": "a calculated one from the Alexandria database"}, "values": {"net_doping_per_cm3": [1e+18, 1e+19, 1e+20, 1e+21], "seebeck_coefficient_microvolt_per_K": {"300 K": [582, 386, 207, 84], "600 K": [703, 505, 312, 143], "900 K": [763, 565, 368, 184]}, "seebeck_coefficient_with_scattering_by_density_of_states_microvolt_per_K": {"300 K": [481, 288, 126, 48], "600 K": [613, 416, 229, 93], "900 K": [686, 488, 295, 130]}, "seebeck_coefficient_by_axis_microvolt_per_K": {"a": {"300 K": [566, 371, 196, 84], "600 K": [696, 498, 306, 143], "900 K": [762, 564, 368, 187]}, "b": {"300 K": [604, 408, 225, 86], "600 K": [715, 517, 322, 142], "900 K": [766, 568, 371, 181]}, "c": {"300 K": [588, 392, 208, 83], "600 K": [703, 506, 312, 143], "900 K": [762, 564, 367, 182]}}, "conductivity_over_relaxation_time_1e18_per_ohm_m_s": {"300 K": [0.02, 0.2, 1.9, 17], "600 K": [0.018, 0.18, 1.8, 17], "900 K": [0.017, 0.17, 1.7, 16]}, "conductivity_over_relaxation_time_by_axis_1e18_per_ohm_m_s": {"a": {"300 K": [0.026, 0.25, 2.3, 19], "600 K": [0.021, 0.21, 2.1, 19], "900 K": [0.019, 0.19, 1.9, 18]}, "b": {"300 K": [0.011, 0.11, 1.1, 12], "600 K": [0.011, 0.11, 1.2, 12], "900 K": [0.011, 0.11, 1.1, 11]}, "c": {"300 K": [0.023, 0.23, 2.3, 21], "600 K": [0.022, 0.22, 2.1, 20], "900 K": [0.02, 0.2, 2.0, 19]}}, "fermi_level_below_the_valence_band_top_eV": {"300 K": [-0.1, -0.04, 0.03, 0.15], "600 K": [-0.27, -0.15, -0.03, 0.14], "900 K": [-0.47, -0.29, -0.11, 0.1]}, "conductivity_mass_in_electron_masses": {"300 K": [1.4, 1.4, 1.5, 1.6], "600 K": [1.6, 1.6, 1.6, 1.7], "900 K": [1.7, 1.7, 1.7, 1.7]}, "seebeck_mass_in_electron_masses": {"300 K": [2.0, 2.0, 2.2, 2.9], "600 K": [2.5, 2.5, 2.6, 2.8], "900 K": [2.7, 2.7, 2.7, 2.8]}, "highest_power_factor_over_relaxation_time_1e10_W_per_m_K2_s": {"300 K": 12, "600 K": 35, "900 K": 55}, "doping_at_that_power_factor_per_cm3": {"300 K": 9e+20, "600 K": 1e+21, "900 K": 1e+21}, "seebeck_coefficient_at_that_power_factor_microvolt_per_K": {"300 K": 89, "600 K": 143, "900 K": 184}, "with_a_coefficient_of_at_least_100_microvolt_per_K": {"highest_power_factor_over_relaxation_time_1e10_W_per_m_K2_s": {"300 K": 12}, "doping_at_that_power_factor_per_cm3": {"300 K": 7e+20}, "seebeck_coefficient_at_that_power_factor_microvolt_per_K": {"300 K": 101}}, "gap_of_these_bands_eV": 3.31}, "ground_state": {"method": "r²SCAN", "program": "dft", "energy_above_hull_meV_per_atom": 26, "magnetic_order": "none"}, "notes_on_the_results": {"notes": ["The bands have a gap of 3.31 eV, against a gap of 3.32 eV without spin–orbit coupling.", "Within 0.3 eV of their top, the valence bands have maxima at Γ (one valley), at Γ (one valley, 0.03 eV lower) and at Γ (one valley, 0.10 eV lower).", "The highest power factor is sought among the dopings of 10¹⁷ to 10²¹ per cm³ that give the coefficient the carriers' own sign, and leave the Fermi level within 0.5 eV of the gap. At 600 and 900 K it is still rising at one of those limits. At 300 K its coefficient is under 100 μV/K in size, so the carriers' own conduction of heat would leave a poor thermoelectric."]}, "run_times": {"this_property": ["r²SCAN+SOC single point with band energies, 3 runs (8 atoms, 54 k-points): from 12 s (bands at 29 k-points) to 16 s (bands at 67 k-points) on 16 vCPUs (Intel Xeon), summing to 43 s.", "BoltzTraP2, band interpolation and Boltzmann transport (8 atoms, 18 bands, 128 irreducible k-points): 6 s on 4 vCPUs (AMD EPYC).", "BoltzTraP2, band interpolation and search for valleys (8 atoms, 18 bands, 128 irreducible k-points): 3 s on 4 vCPUs (AMD EPYC).", "Together these used 12 vCPU-minutes."]}}